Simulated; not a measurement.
{"formula": "Rb3RuCl7", "space_group": "P4/mbm", "property": "Bader charges", "method": {"name": "r²SCAN+rVV10, with Bader's analysis of the density", "program": "our DFT code", "known_error": "In our tests on over 100 crystals, our DFT code's and VASP's mean charges of an element differed by 0.01 e in the median, and by about 0.3 e at most, in perchlorates, where our DFT code's match a calculation with all the electrons."}, "notes": ["Sites are numbered by element in the order of the structure's list, and are given only where an element's atoms differ by 0.05 e or more.", "A Bader charge is not an oxidation state: in a salt it's usually smaller, and in an alloy it also counts how the atoms share the space.", "Our own script averages the atoms' charges, and gives any maximum of the density on a bond between two like atoms of a non-metal or metalloid to those atoms.", "The remaining notes are on the crystal's structure and ground state.", "Without a U, the gap in r²SCAN+rVV10 of a compound with moments on an open d shell can be several times too narrow.", "r²SCAN+rVV10 can choose the wrong magnetic order, or give one to a crystal that really has none."], "caution": "The crystal's structure or ground state is in some doubt; see the notes after the results.", "structure": {"cell": {"a": 9.655, "c": 6.799}, "sites": [["Rb", "2a", 0, 0, 0], ["Rb", "4h", 0.1767, 0.6767, 0.5], ["Ru", "2d", 0, 0.5, 0], ["Cl", "2b", 0, 0, 0.5], ["Cl", "4g", 0.1713, 0.6713, 0], ["Cl", "8k", 0.3807, 0.8807, 0.2433]], "relaxed_in": "r²SCAN+rVV10", "starting_structure": "a calculated one from the Alexandria database"}, "values": {"mean_charges_e": {"Rb": 0.88, "Ru": 1.43, "Cl": -0.58}, "charges_of_unlike_sites_e": {"Cl1": -0.86, "Cl2": -0.55, "Cl3": -0.53}, "mean_basin_volumes_Å3": {"Rb": 28.5, "Ru": 12.3, "Cl": 31.3}}, "ground_state": {"method": "r²SCAN+rVV10", "program": "our DFT code", "energy_above_hull_meV_per_atom": 46, "magnetic_order": "antiferromagnetic"}, "notes_on_the_results": {"notes": ["The remaining notes are on the crystal's structure and ground state.", "The ground state leaves out spin–orbit coupling, which is strong on Ru, and can change or remove the moments, and with them the order and any gap."]}, "run_times": {"this_property": ["Our DFT code, r²SCAN+rVV10 single point with Bader charges (44 atoms, 36 k-points, spin-polarised): 1.7 min on 16 vCPUs (Intel Xeon)."]}}